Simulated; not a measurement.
{"formula": "TiSe", "space_group": "P6_3/mmc", "property": "electric field gradients and quadrupole couplings", "method": {"name": "r²SCAN", "program": "dft", "known_error": "In our tests on 74 crystals, none a known magnet or with a U, 83 quadrupole couplings lay typically 10% from the measured ones, but small ones can be far off, and in four salts with nearly degenerate d orbitals Fe's Mössbauer splittings were mostly 1.6 to 3 times too large."}, "notes": ["The gradients are for atoms at rest. Vzz is the tensor's principal value of largest size. A coupling is the size of eQVzz/h, for the isotope's tabulated quadrupole moment Q (Stone, IAEA, INDC(NDS)-0833, 2021).", "The gradients are those of the magnetic state, whose order, uneven filling of the orbitals or slight distortion can give a site a gradient or an asymmetry that the structure's symmetry forbids. Where it makes a site's atoms differ, the largest is given. An NQR line leaves out the hyperfine field of that order, which would split it.", "The remaining notes are on the crystal's structure and ground state.", "A real form can lie above another if it is made at high pressure or temperature. DFT can also misrank two forms, as r²SCAN puts rutile above anatase, and hcp Co above bcc.", "A non-collinear magnetic order, of which none was calculated, may be lower.", "Without a U, r²SCAN can turn an insulating sulfide or selenide with moments into a metal, as r²SCAN did GaV₄S₈ in our tests, though most such metals had no gap in HSE06 either."], "caution": "Some of these results are doubtful; see the notes after them.", "values": {"sites": {"Ti": {"Vzz_1e21_V_per_m2": -1.22, "asymmetry": 0.46, "Vzz_axis": "towards a neighbouring Se", "isotope": "49Ti", "quadrupole_coupling_size_MHz": 7.27, "highest_NQR_line_MHz": 1.52}, "Se": {"Vzz_1e21_V_per_m2": 4.41, "asymmetry": 0.3}}}, "structure": {"cell": {"a": 3.549, "c": 6.62}, "sites": [["Ti", "2a", 0, 0, 0], ["Se", "2c", "1/3", "2/3", 0.25]], "relaxed_in": "r²SCAN", "starting_structure": "a measured one from the Crystallography Open Database"}, "ground_state": {"method": "r²SCAN", "program": "dft", "energy_above_hull_meV_per_atom": 34, "magnetic_order": "antiferromagnetic"}, "notes_on_the_results": {"notes": ["At Se, a coarser mesh of k-points may change the gradient by up to a quarter, or by 0.04 × 10²¹ V/m² where it is small.", "The remaining notes are on the crystal's structure and ground state.", "Its volume ends 6% larger and its cell's c ends 6% longer than in the measured structure from which it began, which is beyond the usual error.", "The crystal lies 34 meV per atom above another structure of this formula, one built by analogy with a form of TiS, in space group P-6m2.", "Only some starts reach its moments, and DFT often gives such a metal moments that the real one lacks, so this one's may not be real.", "In its magnetic order, a distortion strains the crystal by up to 0.4%, which is averaged out in the structure that is given."]}, "run_times": {"this_property": ["r²SCAN single point with electric field gradients, 2 runs (8 atoms, spin-polarised): 75 s (1,274 k-points) and 1.9 min (2,700 k-points) on 16 vCPUs (Intel Xeon)."]}}